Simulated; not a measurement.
{"material": "Ca₂In on diamond(001)", "family": "contacts to diamond", "design": {"semiconductor": "diamond", "face": "(001)", "contact": "Ca2In", "termination": null}, "name": "Ca₂In on diamond(001)", "semiconductor": "diamond", "semiconductor_face": "(001)", "contact": "Ca2In", "contact_structure": "relaxed from COD 7222694", "contact_space_group": "Pnma", "spin": "none, so any magnetic order is left out", "terminating_element": null, "segregated_element": null, "method": "Periodic cells of alternating semiconductor and contact, each with two interfaces and its own orientation of the contact, which takes the strain. The learned potential PET-MAD chose each cell's endings and arrangement. Our DFT code then relaxed all but the semiconductor's middle in r²SCAN (PAW, 480 eV). A barrier joins r²SCAN's Fermi level to the bulk's HSE06 band edges through the electrostatic potential in that middle, with spin–orbit coupling in the valence edge. It and the interface energy are means of the cell's two interfaces. The interface energy is against the bulk semiconductor and the strained contact, whose strain energy is the learned potential's, at the chemical potentials given, which are in the middle of any range that is left free, and against the pure element for any added atoms. That with no reservoir has each cell at the potentials that favour it least, of those that the two crystals allow. A relaxation has settled once its forces are under 0.12 eV/Å and the next step promises under 0.03 eV, or once they are under 0.35 eV/Å and two steps have gained under 0.03 eV.", "check_against_measurements": {"summary": "This method failed its comparison with measurements on such contacts. Against published hole barriers of 38 contacts on bare or terminated diamond, it was 0.62 eV off (root mean square), and 0.31 eV too high on average. The difference between two contacts or terminations was 0.66 eV off, which ties with the 0.67 eV of predicting none. Compounds and interface energies are unchecked. That comparison came before terminated faces were made to keep their order, and a rerun of most of those cases was no better. The calculated gap is 5.30 eV, against a measured 5.47 (as quoted by Baumann and Nemanich, Journal of Applied Physics 83, 2072, 1998). So these values are this method's, and aren't known to be a real contact's.", "properties": {}}, "notes": ["every interface is clean and at 0 K; the search lets the outer 3 to 4 Å of each crystal mix, which for a reactive metal can take up most or all of the contact, as that may be only 11 Å thick", "the search is short and can miss the lowest arrangement, and the barriers have no image lowering or band bending", "the k-mesh is shifted to leave out the zone's centre, so states at a band's very edge aren't sampled; a negative barrier means that the Fermi level lies in the band, and its size is rough", "VASP supplied the band edges' small steps from the k-mesh to the true extrema, and the spin–orbit shift"], "electron_barrier_eV": 4.54, "hole_barrier_eV": 0.76, "hse06_band_gap_eV": 5.3, "interface_energy_J_per_m2": 3.35, "interface_energy_with_no_reservoir_J_per_m2": 3.46, "values_are": "means over the cells", "cells_without_a_result": 0, "barrier_standard_error_eV": 0.14, "barrier_standard_error_is": "from these cells' scatter", "chemical_potentials_against_the_elements_eV": {"C": 0.0, "Ca": -0.35, "In": -0.7}, "cells": [{"contact_face": "(100)", "contact_strains_percent": [1.6, -6.2], "area_angstrom2": 50.7, "formula": "C160Ca20In8", "electron_barrier_eV": 4.4, "hole_barrier_eV": 0.9, "interface_energy_J_per_m2": 3.34, "k_mesh": [6, 4, 1], "largest_force_eV_per_angstrom": 0.279, "relaxation_settled": true, "thickest_mixed_layer_angstrom": 0.0, "contact_atoms": 28, "contact_atoms_over_3.6_angstrom_from_the_semiconductors": 20, "structure_from_the_learned_potential": {"lattice_angstrom": [[5.035, 0.0, 0.0], [0.0, 10.071, 0.0], [2.55, -3.401, 36.087]], "species": ["In", "In", "Ca", "Ca", "Ca", "Ca", "C", "C", "C", "C", "C", "C", "C", "C", "C", "C", "C", "C", "C", "C", "C", "C", "C", "C", "C", "C", "C", "C", "C", "C", "C", "C", "C", "C", "C", "C", "C", "C", "C", "C", "C", "C", "C", "C", "C", "C", "C", "C", "C", "C", "C", "C", "C", "C", "C", "C", "C", "C", "C", "C", "C", "C", "C", "C", "C", "C", "C", "C", "C", "C", "C", "C", "C", "C", "C", "C", "C", "C", "C", "C", "C", "C", "C", "C", "C", "C", "C", "C", "C", "C", "C", "C", "C", "C", "C", "C", "C", "C", "C", "C", "C", "C", "C", "C", "C", "C", "C", "C", "C", "C", "C", "C", "C", "C", "C", "C", "C", "C", "C", "C", "C", "C", "C", "C", "C", "C", "C", "C", "C", "C", "C", "C", "C", "C", "C", "C", "C", "C", "C", "C", "C", "C", "C", "C", "C", "C", "C", "C", "C", "C", "C", "C", "C", "C", "C", "C", "C", "C", "C", "C", "C", "C", "C", "C", "C", "C", "Ca", "Ca", "Ca", "Ca", "In", "In", "Ca", "Ca", "Ca", "Ca", "In", "In", "Ca", "Ca", "Ca", "Ca", "In", "In", "Ca", "Ca", "Ca", "Ca"], "cartesian_positions_angstrom": [[5.0, 6.027, -12.501], [2.496, 1.151, -12.17], [2.514, 3.806, -9.976], [2.52, 8.731, -9.932], [0.003, 1.264, -9.417], [5.037, 6.288, -9.327], [3.779, 2.97, -7.955], [1.262, 2.974, -7.951], [3.783, 9.611, -7.962], [1.264, 4.574, -7.951], [3.777, 4.571, -7.953], [1.258, 9.609, -7.964], [1.261, 8.004, -7.952], [3.779, 8.004, -7.95], [2.521, 2.617, -7.146], [0.002, 2.617, -7.145], [2.522, 4.931, -7.143], [2.519, 9.962, -7.154], [5.04, 9.96, -7.152], [0.001, 4.921, -7.142], [2.52, 7.652, -7.143], [0.002, 7.673, -7.137], [5.032, 1.25, -6.319], [2.505, 1.252, -6.34], [2.528, 6.292, -6.331], [5.035, 6.297, -6.331], [2.515, 3.773, -6.128], [2.523, 8.807, -6.127], [0.007, 3.771, -6.13], [5.032, 8.817, -6.121], [3.766, 1.266, -5.4], [1.26, 6.297, -5.405], [1.257, 1.256, -5.395], [3.784, 6.287, -5.4], [3.779, 3.772, -5.296], [1.259, 8.805, -5.291], [1.261, 3.782, -5.284], [3.775, 8.809, -5.28], [1.258, 2.508, -4.451], [3.778, 7.534, -4.451], [3.778, 2.511, -4.449], [3.776, 0.011, -4.449], [1.259, 7.539, -4.445], [1.256, 0.003, -4.452], [1.26, 5.054, -4.446], [3.776, 5.042, -4.448], [2.518, 7.553, -3.561], [2.518, 0.0, -3.561], [2.518, 2.518, -3.561], [2.518, 5.036, -3.561], [0.0, 7.553, -3.561], [0.0, 0.0, -3.561], [0.0, 2.518, -3.561], [5.036, 5.036, -3.561], [2.518, 8.812, -2.67], [2.518, 1.259, -2.67], [2.518, 3.777, -2.67], [2.518, 6.294, -2.67], [0.0, 8.812, -2.67], [0.0, 1.259, -2.67], [5.036, 3.777, -2.67], [5.036, 6.294, -2.67], [3.777, 6.294, -1.78], [3.777, 8.812, -1.78], [3.777, 1.259, -1.78], [3.777, 3.777, -1.78], [1.259, 6.294, -1.78], [1.259, 8.812, -1.78], [1.259, 1.259, -1.78], [1.259, 3.777, -1.78], [3.777, 7.553, -0.89], [3.777, 10.071, -0.89], [3.777, 2.518, -0.89], [3.777, 5.036, -0.89], [1.259, 7.553, -0.89], [1.259, 10.071, -0.89], [1.259, 2.518, -0.89], [1.259, 5.036, -0.89], [0.0, 5.036, 0.0], [0.0, 7.553, 0.0], [0.0, 0.0, 0.0], [0.0, 2.518, 0.0], [2.518, 5.036, 0.0], [2.518, 7.553, 0.0], [2.518, 0.0, 0.0], [2.518, 2.518, 0.0], [0.0, 6.294, 0.89], [0.0, 8.812, 0.89], [0.0, 1.259, 0.89], [5.036, 3.777, 0.89], [2.518, 6.294, 0.89], [2.518, 8.812, 0.89], [2.518, 1.259, 0.89], [2.518, 3.777, 0.89], [1.259, 3.777, 1.78], [1.259, 6.294, 1.78], [1.259, 8.812, 1.78], [1.259, 1.259, 1.78], [3.777, 3.777, 1.78], [3.777, 6.294, 1.78], [3.777, 8.812, 1.78], [3.777, 1.259, 1.78], [1.259, 5.036, 2.67], [1.259, 7.553, 2.67], [1.259, 0.0, 2.67], [1.259, 2.518, 2.67], [3.777, 5.036, 2.67], [3.777, 7.553, 2.67], [3.777, 0.0, 2.67], [3.777, 2.518, 2.67], [2.518, 2.518, 3.561], [2.518, 5.036, 3.561], [2.518, 7.553, 3.561], [2.518, 0.0, 3.561], [5.036, 2.518, 3.561], [5.036, 5.036, 3.561], [5.036, 7.553, 3.561], [0.0, 0.0, 3.561], [2.516, 8.831, 4.448], [5.033, 8.826, 4.447], [5.034, 1.246, 4.45], [2.522, 6.276, 4.448], [5.034, 3.792, 4.448], [5.035, 6.28, 4.446], [2.509, 1.246, 4.449], [2.515, 3.787, 4.45], [1.258, 8.814, 5.335], [1.255, 1.246, 5.342], [3.774, 8.819, 5.341], [1.256, 3.792, 5.341], [3.778, 6.281, 5.339], [1.259, 6.287, 5.334], [3.771, 1.254, 5.337], [3.774, 3.791, 5.338], [1.261, 7.549, 6.18], [3.773, 7.547, 6.176], [3.772, 2.524, 6.179], [1.256, 2.52, 6.177], [1.264, -0.007, 6.285], [1.255, 5.042, 6.285], [3.775, 10.075, 6.283], [3.768, 5.035, 6.289], [5.033, 7.551, 7.014], [2.519, 7.553, 7.021], [5.032, 2.519, 7.017], [2.513, 2.519, 7.02], [0.001, 10.073, 7.208], [5.03, 5.032, 7.209], [2.522, 10.073, 7.222], [2.509, 5.034, 7.228], [5.033, 8.706, 8.022], [5.031, 1.368, 8.026], [5.032, 6.394, 8.034], [2.514, 8.716, 8.029], [2.515, 1.359, 8.036], [5.029, 3.671, 8.036], [2.512, 6.392, 8.037], [2.513, 3.677, 8.044], [1.255, 8.356, 8.837], [3.775, 8.357, 8.836], [1.254, 6.749, 8.844], [1.254, 1.719, 8.844], [3.777, 1.719, 8.846], [3.773, 6.751, 8.842], [3.774, 3.313, 8.849], [1.251, 3.313, 8.848], [5.032, 10.068, 10.216], [5.031, 5.025, 10.309], [2.513, 7.633, 10.814], [2.513, 2.482, 10.88], [2.515, 5.183, 13.043], [5.032, 0.336, 13.379], [5.034, 7.116, 13.771], [5.031, 3.381, 14.315], [2.516, 9.481, 15.034], [2.52, 5.838, 16.237], [2.516, 2.628, 16.484], [5.037, 7.675, 16.982], [5.036, 0.806, 17.166], [5.038, 4.392, 18.184], [2.52, 8.662, 18.788], [2.52, 2.175, 19.832], [2.521, 5.385, 19.98], [5.039, 0.36, 20.521], [5.038, 7.211, 20.726], [5.037, 3.577, 21.945], [2.526, 9.638, 22.678], [2.528, 5.916, 23.194]]}, "structure_relaxed_in_r2scan": {"lattice_angstrom": [[5.035, 0.0, 0.0], [0.0, 10.071, 0.0], [2.532, -3.25, 35.865]], "species": ["In", "In", "Ca", "Ca", "Ca", "Ca", "C", "C", "C", "C", "C", "C", "C", "C", "C", "C", "C", "C", "C", "C", "C", "C", "C", "C", "C", "C", "C", "C", "C", "C", "C", "C", "C", "C", "C", "C", "C", "C", "C", "C", "C", "C", "C", "C", "C", "C", "C", "C", "C", "C", "C", "C", "C", "C", "C", "C", "C", "C", "C", "C", "C", "C", "C", "C", "C", "C", "C", "C", "C", "C", "C", "C", "C", "C", "C", "C", "C", "C", "C", "C", "C", "C", "C", "C", "C", "C", "C", "C", "C", "C", "C", "C", "C", "C", "C", "C", "C", "C", "C", "C", "C", "C", "C", "C", "C", "C", "C", "C", "C", "C", "C", "C", "C", "C", "C", "C", "C", "C", "C", "C", "C", "C", "C", "C", "C", "C", "C", "C", "C", "C", "C", "C", "C", "C", "C", "C", "C", "C", "C", "C", "C", "C", "C", "C", "C", "C", "C", "C", "C", "C", "C", "C", "C", "C", "C", "C", "C", "C", "C", "C", "C", "C", "C", "C", "C", "C", "Ca", "Ca", "Ca", "Ca", "In", "In", "Ca", "Ca", "Ca", "Ca", "In", "In", "Ca", "Ca", "Ca", "Ca", "In", "In", "Ca", "Ca", "Ca", "Ca"], "cartesian_positions_angstrom": [[5.023, 5.916, -12.329], [2.51, 1.158, -12.028], [2.52, 3.858, -10.01], [2.516, 8.708, -9.898], [0.001, 1.293, -9.365], [5.036, 6.302, -9.241], [3.775, 3.002, -7.931], [1.263, 3.004, -7.928], [3.778, 9.606, -7.93], [1.264, 4.562, -7.928], [3.773, 4.563, -7.928], [1.258, 9.604, -7.932], [1.257, 8.019, -7.932], [3.782, 8.023, -7.931], [2.52, 2.616, -7.153], [0.0, 2.619, -7.146], [2.518, 4.949, -7.142], [2.517, 9.989, -7.155], [5.036, 9.977, -7.145], [0.001, 4.934, -7.137], [2.52, 7.654, -7.145], [0.001, 7.659, -7.127], [5.036, 1.262, -6.329], [2.519, 1.268, -6.346], [2.518, 6.304, -6.342], [5.035, 6.295, -6.323], [2.517, 3.781, -6.129], [2.52, 8.816, -6.131], [0.002, 3.777, -6.128], [5.034, 8.816, -6.125], [3.773, 1.26, -5.402], [1.263, 6.296, -5.4], [1.264, 1.264, -5.407], [3.772, 6.298, -5.403], [3.776, 3.78, -5.294], [1.26, 8.818, -5.294], [1.261, 3.779, -5.29], [3.776, 8.817, -5.289], [1.258, 2.508, -4.454], [3.777, 7.544, -4.454], [3.777, 2.512, -4.455], [3.776, 0.012, -4.451], [1.259, 7.548, -4.454], [1.259, 0.015, -4.456], [1.259, 5.048, -4.45], [3.776, 5.051, -4.454], [2.518, 7.553, -3.561], [2.518, 0.0, -3.561], [2.518, 2.518, -3.561], [2.518, 5.036, -3.561], [0.0, 7.553, -3.561], [0.0, 0.0, -3.561], [0.0, 2.518, -3.561], [5.036, 5.036, -3.561], [2.518, 8.812, -2.67], [2.518, 1.259, -2.67], [2.518, 3.777, -2.67], [2.518, 6.294, -2.67], [0.0, 8.812, -2.67], [0.0, 1.259, -2.67], [5.036, 3.777, -2.67], [5.036, 6.294, -2.67], [3.777, 6.294, -1.78], [3.777, 8.812, -1.78], [3.777, 1.259, -1.78], [3.777, 3.777, -1.78], [1.259, 6.294, -1.78], [1.259, 8.812, -1.78], [1.259, 1.259, -1.78], [1.259, 3.777, -1.78], [3.777, 7.553, -0.89], [3.777, 10.071, -0.89], [3.777, 2.518, -0.89], [3.777, 5.036, -0.89], [1.259, 7.553, -0.89], [1.259, 10.071, -0.89], [1.259, 2.518, -0.89], [1.259, 5.036, -0.89], [0.0, 5.036, 0.0], [0.0, 7.553, 0.0], [0.0, 0.0, 0.0], [0.0, 2.518, 0.0], [2.518, 5.036, 0.0], [2.518, 7.553, 0.0], [2.518, 0.0, 0.0], [2.518, 2.518, 0.0], [0.0, 6.294, 0.89], [0.0, 8.812, 0.89], [0.0, 1.259, 0.89], [5.036, 3.777, 0.89], [2.518, 6.294, 0.89], [2.518, 8.812, 0.89], [2.518, 1.259, 0.89], [2.518, 3.777, 0.89], [1.259, 3.777, 1.78], [1.259, 6.294, 1.78], [1.259, 8.812, 1.78], [1.259, 1.259, 1.78], [3.777, 3.777, 1.78], [3.777, 6.294, 1.78], [3.777, 8.812, 1.78], [3.777, 1.259, 1.78], [1.259, 5.036, 2.67], [1.259, 7.553, 2.67], [1.259, 0.0, 2.67], [1.259, 2.518, 2.67], [3.777, 5.036, 2.67], [3.777, 7.553, 2.67], [3.777, 0.0, 2.67], [3.777, 2.518, 2.67], [2.518, 2.518, 3.561], [2.518, 5.036, 3.561], [2.518, 7.553, 3.561], [2.518, 0.0, 3.561], [5.036, 2.518, 3.561], [5.036, 5.036, 3.561], [5.036, 7.553, 3.561], [0.0, 0.0, 3.561], [2.52, 8.83, 4.454], [5.034, 8.827, 4.456], [5.04, 1.244, 4.453], [2.519, 6.276, 4.455], [5.038, 3.792, 4.453], [5.034, 6.278, 4.455], [2.521, 1.245, 4.453], [2.521, 3.79, 4.456], [1.26, 8.83, 5.342], [1.263, 1.241, 5.34], [3.776, 8.834, 5.348], [1.26, 3.792, 5.344], [3.776, 6.278, 5.348], [1.259, 6.276, 5.346], [3.781, 1.243, 5.339], [3.781, 3.786, 5.344], [1.263, 7.553, 6.174], [3.776, 7.553, 6.176], [3.782, 2.514, 6.181], [1.264, 2.516, 6.178], [1.261, 0.002, 6.297], [1.265, 5.033, 6.3], [3.781, 10.078, 6.298], [3.774, 5.03, 6.297], [5.038, 7.553, 7.014], [2.519, 7.559, 7.023], [5.042, 2.523, 7.022], [2.522, 2.516, 7.019], [0.003, 10.075, 7.223], [5.037, 5.038, 7.221], [2.522, 10.076, 7.23], [2.521, 5.029, 7.239], [5.042, 8.711, 8.02], [5.039, 1.365, 8.03], [5.04, 6.39, 8.039], [2.523, 8.726, 8.031], [2.519, 1.352, 8.038], [5.04, 3.684, 8.037], [2.519, 6.378, 8.044], [2.526, 3.682, 8.045], [1.265, 8.349, 8.822], [3.782, 8.345, 8.82], [1.263, 6.764, 8.828], [1.263, 1.738, 8.822], [3.777, 1.735, 8.821], [3.778, 6.762, 8.824], [3.783, 3.292, 8.825], [1.266, 3.296, 8.821], [5.04, 10.067, 10.135], [5.04, 5.004, 10.262], [2.521, 7.662, 10.8], [2.523, 2.445, 10.905], [2.522, 5.127, 12.948], [5.041, 0.348, 13.246], [5.04, 7.129, 13.693], [5.04, 3.373, 14.25], [2.523, 9.584, 14.957], [2.522, 5.931, 16.119], [2.522, 2.746, 16.447], [5.04, 7.772, 16.867], [5.04, 0.847, 17.113], [5.04, 4.476, 18.091], [2.523, 8.6, 18.742], [2.522, 2.151, 19.754], [2.523, 5.297, 19.967], [5.041, 0.257, 20.434], [5.041, 7.142, 20.694], [5.039, 3.516, 21.873], [2.524, 9.705, 22.591], [2.525, 5.963, 23.127]]}}, {"contact_face": "(001)", "contact_strains_percent": [4.4, -6.2], "area_angstrom2": 38.0, "formula": "C132Ca12In6", "electron_barrier_eV": 4.68, "hole_barrier_eV": 0.62, "interface_energy_J_per_m2": 3.36, "k_mesh": [6, 4, 1], "largest_force_eV_per_angstrom": 0.227, "relaxation_settled": true, "thickest_mixed_layer_angstrom": 0.0, "contact_atoms": 18, "contact_atoms_over_3.6_angstrom_from_the_semiconductors": 10, "structure_from_the_learned_potential": {"lattice_angstrom": [[5.035, 0.0, 0.0], [0.0, 7.553, 0.0], [0.014, -2.473, 34.475]], "species": ["In", "Ca", "Ca", "In", "Ca", "C", "C", "C", "C", "C", "C", "C", "C", "C", "C", "C", "C", "C", "C", "C", "C", "C", "C", "C", "C", "C", "C", "C", "C", "C", "C", "C", "C", "C", "C", "C", "C", "C", "C", "C", "C", "C", "C", "C", "C", "C", "C", "C", "C", "C", "C", "C", "C", "C", "C", "C", "C", "C", "C", "C", "C", "C", "C", "C", "C", "C", "C", "C", "C", "C", "C", "C", "C", "C", "C", "C", "C", "C", "C", "C", "C", "C", "C", "C", "C", "C", "C", "C", "C", "C", "C", "C", "C", "C", "C", "C", "C", "C", "C", "C", "C", "C", "C", "C", "C", "C", "C", "C", "C", "C", "C", "C", "C", "C", "C", "C", "C", "C", "C", "C", "C", "C", "C", "C", "C", "C", "C", "C", "C", "C", "C", "C", "C", "C", "C", "C", "C", "Ca", "In", "Ca", "Ca", "In", "Ca", "Ca", "In", "Ca", "Ca", "In", "Ca", "Ca"], "cartesian_positions_angstrom": [[2.505, 3.026, -13.175], [-0.007, 0.991, -11.507], [0.0, 4.807, -10.918], [2.512, 6.764, -10.485], [2.519, 2.602, -10.12], [4.241, 1.234, -8.851], [0.789, 1.239, -8.863], [0.804, 3.775, -8.836], [4.235, 3.769, -8.845], [4.225, 6.294, -8.835], [0.807, 6.289, -8.831], [1.149, 2.508, -8.03], [3.891, 2.514, -8.026], [3.877, 5.02, -8.031], [1.165, 5.026, -8.025], [1.141, 0.004, -8.019], [3.882, -0.002, -8.014], [2.519, 2.511, -7.213], [2.52, 5.029, -7.219], [2.513, 0.004, -7.218], [5.037, 5.044, -7.02], [0.005, 2.51, -7.016], [-0.004, 7.545, -7.002], [2.513, 6.293, -6.292], [2.518, 3.773, -6.285], [2.522, 1.254, -6.285], [-0.001, 3.777, -6.178], [-0.007, 1.256, -6.171], [0.003, 6.287, -6.16], [3.763, 3.776, -5.336], [1.268, 3.771, -5.339], [1.278, 6.292, -5.326], [1.272, 1.266, -5.343], [3.761, 1.253, -5.33], [3.759, 6.294, -5.339], [1.272, 2.517, -4.449], [3.765, 2.516, -4.45], [3.763, 5.036, -4.451], [1.272, 5.029, -4.45], [1.273, 7.561, -4.451], [3.762, 7.546, -4.448], [2.518, 0.0, -3.561], [2.518, 2.518, -3.561], [2.518, 5.036, -3.561], [0.0, 0.0, -3.561], [0.0, 2.518, -3.561], [0.0, 5.036, -3.561], [2.518, 1.259, -2.67], [2.518, 3.777, -2.67], [2.518, 6.294, -2.67], [0.0, 1.259, -2.67], [0.0, 3.777, -2.67], [5.036, 6.294, -2.67], [3.777, 6.294, -1.78], [3.777, 1.259, -1.78], [3.777, 3.777, -1.78], [1.259, 6.294, -1.78], [1.259, 1.259, -1.78], [1.259, 3.777, -1.78], [3.777, 7.553, -0.89], [3.777, 2.518, -0.89], [3.777, 5.036, -0.89], [1.259, 7.553, -0.89], [1.259, 2.518, -0.89], [1.259, 5.036, -0.89], [0.0, 5.036, 0.0], [0.0, 0.0, 0.0], [0.0, 2.518, 0.0], [2.518, 5.036, 0.0], [2.518, 0.0, 0.0], [2.518, 2.518, 0.0], [0.0, 6.294, 0.89], [0.0, 1.259, 0.89], [0.0, 3.777, 0.89], [2.518, 6.294, 0.89], [2.518, 1.259, 0.89], [2.518, 3.777, 0.89], [1.259, 3.777, 1.78], [1.259, 6.294, 1.78], [1.259, 1.259, 1.78], [3.777, 3.777, 1.78], [3.777, 6.294, 1.78], [3.777, 1.259, 1.78], [1.259, 5.036, 2.67], [1.259, 7.553, 2.67], [1.259, 2.518, 2.67], [3.777, 5.036, 2.67], [3.777, 7.553, 2.67], [3.777, 2.518, 2.67], [2.518, 2.518, 3.561], [2.518, 5.036, 3.561], [2.518, 0.0, 3.561], [5.036, 2.518, 3.561], [5.036, 5.036, 3.561], [5.036, 0.0, 3.561], [2.515, 6.294, 4.445], [2.52, 1.258, 4.443], [2.517, 3.778, 4.442], [-0.004, 3.776, 4.457], [5.033, 1.258, 4.454], [-0.0, 6.295, 4.457], [3.757, 3.781, 5.334], [1.274, 1.262, 5.332], [3.76, 6.289, 5.336], [1.272, 6.296, 5.338], [3.762, 1.26, 5.339], [1.275, 3.779, 5.333], [3.757, 2.52, 6.225], [3.753, 7.549, 6.22], [1.272, 5.037, 6.227], [1.272, 2.52, 6.224], [1.282, 0.005, 6.221], [3.756, 5.032, 6.231], [5.035, 2.513, 7.058], [5.032, 0.0, 7.043], [-0.002, 5.037, 7.057], [2.514, 5.031, 7.178], [2.513, 2.519, 7.175], [2.515, 7.553, 7.185], [-0.003, 1.25, 7.896], [-0.003, 6.306, 7.898], [5.032, 3.772, 7.904], [2.515, 1.264, 8.111], [2.515, 6.287, 8.116], [2.514, 3.777, 8.112], [3.883, 1.27, 8.91], [1.145, 1.266, 8.908], [1.152, 6.288, 8.916], [3.875, 6.286, 8.916], [1.143, 3.772, 8.921], [3.882, 3.782, 8.919], [0.804, 7.557, 9.719], [4.222, 0.004, 9.717], [0.796, 5.036, 9.731], [4.228, 5.038, 9.737], [4.239, 2.509, 9.745], [0.788, 2.497, 9.748], [2.512, 3.87, 11.012], [2.515, 0.494, 11.382], [5.033, 6.086, 11.806], [5.031, 2.272, 12.428], [2.518, 4.222, 14.098], [2.515, 0.222, 14.52], [5.035, 5.082, 15.714], [5.035, 0.826, 16.411], [2.52, 2.842, 17.258], [2.519, 6.622, 18.132], [5.039, 4.624, 18.968], [5.038, 1.304, 19.655], [2.521, 3.966, 20.85]]}, "structure_relaxed_in_r2scan": {"lattice_angstrom": [[5.035, 0.0, 0.0], [0.0, 7.553, 0.0], [0.0, -2.529, 34.522]], "species": ["In", "Ca", "Ca", "In", "Ca", "C", "C", "C", "C", "C", "C", "C", "C", "C", "C", "C", "C", "C", "C", "C", "C", "C", "C", "C", "C", "C", "C", "C", "C", "C", "C", "C", "C", "C", "C", "C", "C", "C", "C", "C", "C", "C", "C", "C", "C", "C", "C", "C", "C", "C", "C", "C", "C", "C", "C", "C", "C", "C", "C", "C", "C", "C", "C", "C", "C", "C", "C", "C", "C", "C", "C", "C", "C", "C", "C", "C", "C", "C", "C", "C", "C", "C", "C", "C", "C", "C", "C", "C", "C", "C", "C", "C", "C", "C", "C", "C", "C", "C", "C", "C", "C", "C", "C", "C", "C", "C", "C", "C", "C", "C", "C", "C", "C", "C", "C", "C", "C", "C", "C", "C", "C", "C", "C", "C", "C", "C", "C", "C", "C", "C", "C", "C", "C", "C", "C", "C", "C", "Ca", "In", "Ca", "Ca", "In", "Ca", "Ca", "In", "Ca", "Ca", "In", "Ca", "Ca"], "cartesian_positions_angstrom": [[2.518, 2.749, -13.27], [0.0, 0.963, -11.477], [0.0, 4.898, -10.886], [2.519, 6.791, -10.409], [2.518, 2.615, -10.11], [4.24, 1.231, -8.86], [0.796, 1.23, -8.86], [0.796, 3.783, -8.834], [4.239, 3.784, -8.834], [4.191, 6.297, -8.838], [0.846, 6.3, -8.84], [1.156, 2.511, -8.036], [3.88, 2.511, -8.036], [3.868, 5.036, -8.028], [1.17, 5.036, -8.03], [1.16, -0.004, -8.019], [3.878, -0.004, -8.017], [2.518, 2.513, -7.221], [2.52, 5.038, -7.22], [2.517, 0.001, -7.211], [5.037, 5.045, -7.026], [0.0, 2.51, -7.031], [0.002, 7.55, -7.017], [2.521, 6.293, -6.285], [2.516, 3.777, -6.296], [2.516, 1.259, -6.288], [-0.001, 3.776, -6.185], [-0.0, 1.258, -6.176], [-0.001, 6.295, -6.172], [3.762, 3.775, -5.347], [1.272, 3.778, -5.345], [1.274, 6.294, -5.341], [1.272, 1.26, -5.34], [3.762, 1.261, -5.341], [3.763, 6.295, -5.336], [1.274, 2.519, -4.453], [3.762, 2.519, -4.452], [3.762, 5.034, -4.453], [1.274, 5.038, -4.451], [1.274, 7.552, -4.452], [3.762, 7.556, -4.45], [2.518, 0.0, -3.561], [2.518, 2.518, -3.561], [2.518, 5.036, -3.561], [0.0, 0.0, -3.561], [0.0, 2.518, -3.561], [0.0, 5.036, -3.561], [2.518, 1.259, -2.67], [2.518, 3.777, -2.67], [2.518, 6.294, -2.67], [0.0, 1.259, -2.67], [0.0, 3.777, -2.67], [5.036, 6.294, -2.67], [3.777, 6.294, -1.78], [3.777, 1.259, -1.78], [3.777, 3.777, -1.78], [1.259, 6.294, -1.78], [1.259, 1.259, -1.78], [1.259, 3.777, -1.78], [3.777, 7.553, -0.89], [3.777, 2.518, -0.89], [3.777, 5.036, -0.89], [1.259, 7.553, -0.89], [1.259, 2.518, -0.89], [1.259, 5.036, -0.89], [0.0, 5.036, 0.0], [0.0, 0.0, 0.0], [0.0, 2.518, 0.0], [2.518, 5.036, 0.0], [2.518, 0.0, 0.0], [2.518, 2.518, 0.0], [0.0, 6.294, 0.89], [0.0, 1.259, 0.89], [0.0, 3.777, 0.89], [2.518, 6.294, 0.89], [2.518, 1.259, 0.89], [2.518, 3.777, 0.89], [1.259, 3.777, 1.78], [1.259, 6.294, 1.78], [1.259, 1.259, 1.78], [3.777, 3.777, 1.78], [3.777, 6.294, 1.78], [3.777, 1.259, 1.78], [1.259, 5.036, 2.67], [1.259, 7.553, 2.67], [1.259, 2.518, 2.67], [3.777, 5.036, 2.67], [3.777, 7.553, 2.67], [3.777, 2.518, 2.67], [2.518, 2.518, 3.561], [2.518, 5.036, 3.561], [2.518, 0.0, 3.561], [5.036, 2.518, 3.561], [5.036, 5.036, 3.561], [5.036, 0.0, 3.561], [2.517, 6.292, 4.445], [2.518, 1.26, 4.445], [2.518, 3.777, 4.446], [0.001, 3.777, 4.459], [5.035, 1.259, 4.456], [0.0, 6.294, 4.458], [3.761, 3.778, 5.345], [1.275, 1.259, 5.341], [3.76, 6.291, 5.343], [1.275, 6.297, 5.344], [3.761, 1.257, 5.343], [1.275, 3.775, 5.347], [3.761, 2.518, 6.231], [3.764, 7.55, 6.228], [1.27, 5.036, 6.234], [1.276, 2.516, 6.234], [1.271, 0.002, 6.231], [3.764, 5.034, 6.239], [5.035, 2.517, 7.067], [5.034, -0.0, 7.066], [0.001, 5.036, 7.079], [2.515, 5.03, 7.184], [2.519, 2.512, 7.184], [2.519, 7.551, 7.174], [0.001, 1.256, 7.906], [-0.0, 6.304, 7.918], [5.035, 3.769, 7.92], [2.518, 1.254, 8.107], [2.516, 6.292, 8.106], [2.518, 3.77, 8.115], [3.881, 1.26, 8.909], [1.156, 1.261, 8.911], [1.169, 6.296, 8.92], [3.864, 6.3, 8.918], [1.155, 3.775, 8.927], [3.882, 3.774, 8.928], [0.846, 7.561, 9.729], [4.191, 0.008, 9.729], [0.796, 5.046, 9.728], [4.238, 5.048, 9.726], [4.24, 2.494, 9.752], [0.796, 2.496, 9.753], [2.518, 3.879, 11.004], [2.518, 0.503, 11.3], [5.035, 6.162, 11.775], [5.036, 2.22, 12.369], [2.519, 3.977, 14.171], [2.518, 0.314, 14.518], [5.036, 5.104, 15.712], [5.036, 0.894, 16.398], [2.518, 2.887, 17.339], [2.518, 6.661, 18.081], [5.036, 4.666, 19.014], [5.036, 1.321, 19.698], [2.518, 4.078, 20.896]]}}], "notes_on_the_results": {"notes": ["the search could add or remove atoms at the chemical potentials given, as if from a reservoir, and the interface energy includes what that gained; had the two crystals been their only source, with pure elements left over, the same cells would give 3.46 J/m², or less if those elements reacted in turn"]}, "run_times": ["structure search with the learned potential PET-MAD, 2 runs (150 to 188 atoms): 970 to 1,189 s each on 16 vCPUs (Intel Xeon).", "r²SCAN relaxation in our DFT code, 2 runs (150 to 188 atoms): 291 to 357 s each on 16 vCPUs (AMD EPYC).", "r²SCAN single point in our DFT code (188 atoms): 577 s on 16 vCPUs (AMD EPYC).", "r²SCAN single point in our DFT code (150 atoms): 194 s on 16 vCPUs (AMD EPYC)."]}